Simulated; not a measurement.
{"formula": "CsInCl3", "space_group": "I4/m", "property": "relaxed structure and ground state", "method": {"name": "BLYP", "program": "dft", "in_general": "The crystal is relaxed with density functional theory in a plane-wave PAW code, using BLYP, a GGA functional, with spin. DFT starts from a learned potential's guess (PET-MAD or PET-OMat) where that lies near the starting structure, and from the starting structure too where the guess goes far. A few collinear magnetic orders are tried wherever a moment survives, and the relaxation keeps the starting symmetry unless such an order lowers it. All this is at 0 K, for perfectly ordered crystals, without zero-point energy, spin–orbit coupling, a Hubbard U or long-range dispersion forces."}, "values": {"volume_Å3_per_atom": 37.21, "density_g_per_cm3": 3.16, "formation_energy_eV_per_atom": -1.546, "band_gap_eV": 1.93, "least_direct_gap_eV": 2.39, "magnetic_order": "none"}, "structure": {"cell": {"a": 8.018, "c": 11.576}, "sites": [["Cs", "4d", 0, 0.5, 0.25], ["In", "2a", 0, 0, 0], ["In", "2b", 0, 0, 0.5], ["Cl", "4e", 0, 0, 0.2261], ["Cl", "8h", 0.1756, 0.7263, 0]], "relaxed_in": "BLYP", "starting_structure": "a calculated one from the Open Quantum Materials Database", "before_relaxation": {"space_group": "I4/m", "cell": {"a": 17.144, "c": 11.125}, "sites": [["Cs", "4d", 0, 0.5, 0.25], ["Cs", "16i", 0.1081, 0.2121, 0.2206], ["In", "2a", 0, 0, 0], ["In", "2b", 0, 0, 0.5], ["In", "8h", 0.0928, 0.6943, 0], ["In", "8h", 0.244, 0.4163, 0], ["Cl", "4e", 0, 0, 0.2711], ["Cl", "8h", 0.0482, 0.8363, 0], ["Cl", "8h", 0.0486, 0.351, 0], ["Cl", "8h", 0.1374, 0.5544, 0], ["Cl", "8h", 0.2351, 0.7421, 0], ["Cl", "8h", 0.3642, 0.5626, 0], ["Cl", "16i", 0.0942, 0.6995, 0.2325]]}}, "notes_on_the_results": {"notes": ["Relaxed CsInCl₃: space group I4/m, 10 atoms in the primitive cell, 37.21 Å³ per atom, 3.16 g/cm³", "The crystal began in space group I4/m with 50 atoms in the primitive cell, and ended within 0.03 Å of this higher symmetry.", "Neighbours: Cs has 8 Cl (4 at 3.69 and 4 at 4.02 Å) [4 more Cl at 4.47 Å]. In1 has 6 Cl (4 at 2.61 and 2 at 2.62 Å) [InCl₆ octahedron]. In2 has 6 Cl at 3.17 Å [InCl₆ octahedron]. Cl1 has 2 In at 2.62 and 3.17 Å (180° apart) and 4 Cs at 4.02 Å. Cl2 has 2 In at 2.61 and 3.17 Å (158° apart) and 2 Cs at 3.69 Å.", "DFT ends in this structure from a learned potential's guess, which lay near the starting structure.", "Formation energy: −1.546 eV per atom, from bcc Cs (space group Im-3m), tetragonal In (space group I4/mmm) and Cl₂ molecules.", "Magnetism: no moments survive from a start with parallel spins.", "Band gap (BLYP): 1.93 eV, indirect, from the zone-boundary point k = (0, 0, 1) to the zone-boundary point k = (0.5, 0, 0.5). The least direct gap is 2.39 eV, at a point near k = (0.37, 0.04, 0.72). Here k is in the reciprocal axes of the conventional cell."]}, "run_times": {"this_calculation": ["The learned potential PET-MAD, first guess at the structure, which DFT may not use (50 atoms): 18 s on 4 vCPUs (AMD EPYC).", "BLYP single point (50 atoms, 2×2×2 k-mesh, spin-polarised): 25 s on 16 vCPUs (AMD EPYC).", "BLYP single point (10 atoms, 3×3×3 k-mesh, spin-polarised): 5 s on 4 vCPUs (AMD EPYC).", "BLYP relaxation, 4 runs: from 6 s (10 atoms, 5×5×5 k-mesh, 2 steps) to 99 s (50 atoms, 2×2×2 k-mesh, 17 steps) on 16 vCPUs (AMD EPYC), summing to 2.5 min.", "BLYP relaxation (10 atoms, 3×3×3 k-mesh, 2 steps): 6 s on 4 vCPUs (AMD EPYC).", "BLYP single point with band energies, 4 runs (10 atoms, 3×3×3 k-mesh): from 7 s (bands at 15 k-points) to 16 s (bands at 70 k-points) on 4 vCPUs (AMD EPYC), summing to 47 s.", "Together these used 51 vCPU-minutes."]}}